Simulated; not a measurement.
{"formula": "CrGaAl", "space_group": "P4_2/mmc", "property": "magnetocrystalline anisotropy and orbital moments", "method": {"name": "r²SCAN with spin–orbit coupling, in the projected form, by second variation, summed by tetrahedra", "program": "dft", "known_error": "On 20 ferromagnetic metals in our tests, given their measured structures and orders, it had the measured easy direction for 16 and the anisotropy constant within a factor of two for 10, but another order can reverse its sign. r²SCAN has no unique form for spins that can tilt. On 60 random magnets with small cells, in the DFT code but with smearing, older PAW data and coarser k-meshes, the spin–orbit part in its multicollinear form, which we trust less, differed from the projected form's by a median of 21%, and had the other sign for 6. In the projected form, second variation came within 10% of self-consistent runs for 56 of the 58 of those that had both."}, "notes": ["The anisotropy is for 0 K, and includes the dipolar energy. We haven't tested the orbital moments against measurements.", "The remaining notes are on the crystal's structure and ground state.", "r²SCAN puts the magnetic metals Cr, Fe and Co too low in energy beside many of their compounds, so one that has been made can seem unstable, most of all where that element is among its competing phases.", "r²SCAN can give a metal moments that are too large, or that the real one lacks, and can choose the wrong order.", "r²SCAN's large moments on Cr made several metals' volumes over 5% too large in our tests."], "caution": "Some of these results are doubtful; see the notes after them.", "structure": {"cell": {"a": 4.391, "c": 5.343}, "sites": [["Cr", "2e", 0, 0, 0.25], ["Ga", "2c", 0, 0.5, 0], ["Al", "2d", 0, 0.5, 0.5]], "relaxed_in": "r²SCAN", "starting_structure": "a calculated one from the Alexandria database"}, "values": {"anisotropy_constant_MJ_per_m3": -0.22, "anisotropy_energy_meV_per_magnetic_atom": -0.071, "easy_plane_at_right_angles_to": "c", "direction_is_clear_of_the_k_point_error": true, "orbital_moments_μB": {"spins along c": {"Cr": -0.007}, "spins along a": {"Cr": -0.01}}}, "ground_state": {"method": "r²SCAN", "program": "dft", "energy_above_hull_meV_per_atom": 111, "magnetic_order": "antiferromagnetic"}, "notes_on_the_results": {"notes": ["In the calculated order, spins are opposed in all of the Cr–Cr pairs at 2.67 Å. The real crystal's pattern can be another.", "Spin–orbit coupling is added to the collinear state by second variation. In r²SCAN the spin moments within atomic spheres are Cr ±2.61 μB.", "The spins lie in the plane at right angles to c. Along c they cost 0.071 meV per magnetic atom more, so K = −0.221 MJ/m³, to within about 0.024 from the k-points and how they are summed.", "In meV per magnetic atom, the energy along a less that along c is made of −0.009 from spin–orbit coupling in second variation with smearing, +0.004 from removing the smearing and −0.067 from the dipolar fields between the atoms (without a sample's shape). Half the change in each element's spin–orbit energy is Cr +0.026, Ga −0.032, Al −0.002. That splits what two elements cause together equally between them, and would add up to the first part if second order were exact.", "Orbital moments are means over a site's atoms, projected on orthogonalised (Löwdin) atomic orbitals, in second variation, and positive where parallel to the atom's spin.", "The elements' parts nearly cancel, so second variation may be far off a self-consistent result.", "The dipolar part is summed over the spin density of the run without spin–orbit coupling. It leaves out each atom's field on itself, taking an atom to be all the points that lie nearest to it. With touching spheres as the atoms, it would be −0.070 meV per magnetic atom, in place of −0.067.", "In its projected form, r²SCAN sees the spin density only along the direction that is being tested, so a tilt of the spins away from that direction has no exchange field.", "The finest k-mesh has 3,456 points. The directions' energies are summed on it by tetrahedra, which have no smearing but converge more slowly with the k-mesh. The density, the spin and orbital moments and the elements' shares have a Gaussian smearing of 0.1 eV. The PAW data and the cutoff, of 528 eV, are the defaults of the DFT code."]}, "run_times": {"this_property": ["r²SCAN single point (6 atoms, 432 k-points, spin-polarised): 23 s on 4 vCPUs (Intel Xeon).", "NumPy and SciPy, dipolar sum over the spin density: 4 s on 4 vCPUs (Intel Xeon).", "r²SCAN single point with force-theorem magnetic anisotropy, continued from the converged state (6 atoms, 432 k-points, 3,456-point k-mesh for the non-self-consistent bands, spin-polarised): 3.0 min on 4 vCPUs (Intel Xeon).", "Together these used 14 vCPU-minutes."]}}